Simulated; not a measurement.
{"formula": "PbBi2Nb2O9", "space_group": "Cmc2_1", "property": "lattice thermal conductivity", "of": {"temperature_K": 300}, "method": {"name": "the phonons' Boltzmann equation with three-phonon, four-phonon and isotope scattering, and wave-like tunnelling between branches, on forces from r²SCAN", "program": "The DFT code, phono3py 4.13 and FourPhonon 1.3, with our own scripts for the force constants", "known_error": "In our test of r²SCAN near 300 K on 7 crystals with such strongly damped phonons, it was typically a factor of 1.4 from the measured value, and mostly too low."}, "notes": ["The crystal is taken as perfectly ordered, and any mixing of its elements on one kind of site, as in a solid solution, would usually lower the conductivity, and greatly if their masses differ widely.", "The conductivity is a mean over directions, for the perfect lattice as it is at 0 K, whether or not that survives to this temperature.", "The force constants were fitted to the forces in 70 randomly displaced supercells, with Born charges found by perturbation theory with r²SCAN.", "The strongest bonds set the cubic forces' share, which says little of a loosely held atom.", "The carriers' medians are weighted by the heat that each mode carries, and that of the free path needn't be the product of the other two. These medians follow whichever modes still carry the heat, so more scattering can raise them.", "Branches are counted from the lowest at each wavevector.", "The phonons' mesh has 150 wavevectors, and a listed mode's share of the heat is that of all its equivalent wavevectors together. The modes nearest Γ also stand for the longer waves that the mesh misses, so their shares, and those of the lowest frequencies, depend on the mesh. The four-phonon rates are sampled at random, so the lifetime and share of a mode that is scattered mostly that way can be far off.", "Tunnelling between branches is in the conductivity, and is left out of the shares of the heat and of the medians.", "Wavevectors q are in the reciprocal axes of the conventional cell.", "The vibrations are calculated without spin–orbit coupling, which can shift them with such heavy atoms."], "caution": "Some of these results are doubtful; see the notes after them.", "structure": {"cell": {"a": 24.987, "b": 5.599, "c": 5.64}, "sites": [["Pb", "4a", 0, 0.2457, 0], ["Bi", "8b", 0.2001, 0.2788, 0.062], ["Nb", "8b", 0.0848, 0.2496, 0.4782], ["O", "4a", 0, 0.2095, 0.4309], ["O", "8b", 0.071, 0.4879, 0.7079], ["O", "8b", 0.0858, 0.0204, 0.1792], ["O", "8b", 0.158, 0.3081, 0.4372], ["O", "8b", 0.2498, 0.0199, 0.2608]], "relaxed_in": "r²SCAN", "starting_structure": "a calculated one from the Materials Project"}, "values": {"conductivity_W_per_m_K": 1.3, "conductivity_by_axis_W_per_m_K": {"a": 1.0, "b": 1.4, "c": 1.5}, "isotopically_pure_conductivity_W_per_m_K": 1.3, "conductivity_in_100_nm_grains_W_per_m_K": 1.3, "conductivity_by_axis_within_one_100_nm_grain_W_per_m_K": {"a": 0.97, "b": 1.4, "c": 1.5}, "frequency_below_which_heat_is_carried_in_100_nm_grains_cm-1": {"50%": 128, "90%": 525}, "percent_of_heat_by_the_lowest_three_branches_in_100_nm_grains": 31, "lattice_thermal_diffusivity_mm2_per_s": 0.55, "isochoric_heat_capacity_MJ_per_m3_K": 2.39, "heat_carriers": {"median_free_path_nm": 1.1, "median_speed_km_per_s": 1.8, "median_lifetime_ps": 0.66, "percent_of_heat_capacity_that_carries_half_the_heat": 6.9}, "frequency_below_which_heat_is_carried_cm-1": {"50%": 121, "90%": 514}, "percent_of_heat_by_frequency_cm-1": {"0 to 100": 45, "100 to 200": 22, "200 to 300": 12, "300 to 400": 7, "400 to 500": 4, "500 to 600": 4, "600 to 700": 3, "over 700": 3}, "percent_of_heat_by_branch": {"1": 12, "2": 14, "3": 8, "4": 3, "5": 2, "6": 1, "7 to 84": 60}, "modes_that_carry_the_most_heat": [{"branch": 2, "at": "q = (1/3, 0, 0)", "equivalent_wavevectors": 2, "frequency_cm-1": 12, "speed_km_per_s": 2.8, "lifetime_ps": 35, "percent_of_heat": 3.9}, {"branch": 3, "at": "q = (1/3, 0, 0)", "equivalent_wavevectors": 2, "frequency_cm-1": 15, "speed_km_per_s": 3.1, "lifetime_ps": 28, "percent_of_heat": 3.9}, {"branch": 1, "at": "q = (1/3, 0, 0)", "equivalent_wavevectors": 2, "frequency_cm-1": 12, "speed_km_per_s": 2.5, "lifetime_ps": 30, "percent_of_heat": 2.7}, {"branch": 1, "at": "q = (1/3, 0, 1/5)", "equivalent_wavevectors": 4, "frequency_cm-1": 22, "speed_km_per_s": 2.1, "lifetime_ps": 3.8, "percent_of_heat": 1.8}, {"branch": 2, "at": "q = (2/3, 0, 1/5)", "equivalent_wavevectors": 4, "frequency_cm-1": 29, "speed_km_per_s": 1.9, "lifetime_ps": 4.5, "percent_of_heat": 1.3}, {"branch": 2, "at": "q = (1/3, 1/5, 1/5)", "equivalent_wavevectors": 8, "frequency_cm-1": 41, "speed_km_per_s": 1.3, "lifetime_ps": 4.8, "percent_of_heat": 1.2}, {"branch": 1, "at": "q = (1/3, 1/5, 0)", "equivalent_wavevectors": 4, "frequency_cm-1": 27, "speed_km_per_s": 1.8, "lifetime_ps": 3.4, "percent_of_heat": 1.1}, {"branch": 1, "at": "q = (2/3, 0, 0)", "equivalent_wavevectors": 2, "frequency_cm-1": 22, "speed_km_per_s": 2.0, "lifetime_ps": 15, "percent_of_heat": 1.1}], "heat_capacity_weighted_anharmonic_linewidth_percent_of_frequency": 6.7, "cubic_forces_at_classical_thermal_displacements_percent_of_harmonic": 15, "four_phonon_percent_of_heat_carrying_phonons_scattering": 17, "tunnelling_percent_of_conductivity": 57}, "ground_state": {"method": "r²SCAN", "program": "dft", "energy_above_hull_meV_per_atom": 0, "magnetic_order": "none"}, "notes_on_the_results": {"notes": ["The conductivity would be 11% higher without four-phonon scattering, and 1% lower in the relaxation-time approximation.", "The grains' walls are taken to scatter every phonon. The conductivity in grains includes 0.74 W/(m K) of tunnelling, which was calculated again with the walls' scattering added to the modes' widths. The values by axis within one grain include tunnelling.", "Tunnelling isn't calculated again for the mean values without four-phonon scattering and with one isotope of each element, but is held at 0.74 W/(m K).", "By the fitted force constants, the lowest optical mode at Γ is 39 cm⁻¹, moving the atoms mostly along b, with 50% of its kinetic energy on Bi, 33% on Pb and 10% on Nb; and the lowest mode of the waves that double the cell, at the zone-boundary point q = (1, 0, 0), is 28 cm⁻¹, moving the atoms mostly along b, with 93% of its kinetic energy on Bi. Under 40 cm⁻¹ the fit can be off by tens of cm⁻¹, and can hide a weak instability. A mode can be low because its atoms are heavy, so these shares needn't show which atom is held most loosely.", "At 300 K its phonons are strongly damped. Heat then also shifts their frequencies, which is left out, and can change the value by a third or more.", "A separate calculation of its harmonic spectrum, by frozen waves, found no imaginary mode at its own wavevectors.", "The remaining notes are on the crystal's structure and ground state.", "Without spin–orbit coupling, a wide gap in r²SCAN of an oxide of Bi is typically within about 10% of the measured edge of absorption."]}, "run_times": {"this_property": ["Drawing of randomly displaced supercells: 2 s on 4 vCPUs (AMD EPYC).", "r²SCAN single point, 68 runs: from 6 s (84 atoms, 3 k-points) to 69 s (84 atoms, 12 k-points) on 16 vCPUs, summing to 26 min.", "r²SCAN single point, 6 runs (84 atoms, 2 k-points): 35 to 42 s each on 4 vCPUs (Intel Xeon), summing to 3.9 min.", "r²SCAN DFPT permittivity and Born charges with their ground state (28 atoms, 36 k-points, further k-points of its own for the field's response): 8.0 min on 4 vCPUs (AMD EPYC 7R43).", "phono3py and FourPhonon, phonon Boltzmann transport with three-phonon scattering and randomly sampled four-phonon processes, after a fit of force constants to given forces (28 atoms, 150 three-phonon q-points): 8.6 min on 16 vCPUs (Intel Xeon).", "Together these used 10 vCPU-hours."]}}